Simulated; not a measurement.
{"formula": "Ti2V2O7", "space_group": "C2/m", "property": "vacancy", "of": {"defect": "Ti vacancy", "charge": 0}, "method": {"name": "r²SCAN+U (U = 1.4 eV on Ti and 1 eV on V) supercell, relaxed in a fixed cell", "program": "dft", "known_error": ""}, "notes": ["Only the neutral defect was calculated, though in a crystal with a gap a charged one may cost less.", "The remaining notes are on the crystal's structure and ground state.", "In our tests on oxides, the gap in r²SCAN with a U missed measured ones by 0.5 eV on average, and was about as often too wide as too narrow.", "r²SCAN+U can choose the wrong magnetic order, or give one to a crystal that really has none."], "structure": {"cell": {"a": 6.231, "b": 8.45, "c": 5.125, "beta": 98.86}, "sites": [["Ti", "4i", 0.2597, 0, 0.3989], ["V", "4g", 0, 0.3115, 0], ["O", "2c", 0, 0, 0.5], ["O", "4i", 0.4307, 0, 0.7421], ["O", "8j", 0.2333, 0.1845, 0.2061]], "relaxed_in": "r²SCAN+U (U = 1.4 eV on Ti and 1 eV on V)", "starting_structure": "a calculated one from the Alexandria database"}, "values": {"formation_energy_with_its_atom_put_in_its_element_eV": null, "element_as": null, "change_of_net_moment_muB": null}, "ground_state": {"method": "r²SCAN+U", "program": "dft", "energy_above_hull_meV_per_atom": 89, "magnetic_order": "antiferromagnetic"}, "notes_on_the_results": {"notes": ["Its energy isn't settled. Of the 41 atoms over 5.0 Å away, it moves 4 by more than the 0.5 Å that is allowed. The largest such move is O's 1.06 Å, so the supercell may be too small for it, or the crystal unstable. The crystal itself has a lower form, into which the defect lets it relax. With the atom put back, the supercell of 88 atoms relaxes to 4 meV per atom under the crystal, or 0.38 eV in all. There O has moved furthest, by 1.10 Å, and to within 0.1 Å the space group is P1. It changes how the orbitals are filled over 5.0 Å away, so the supercell has left the crystal's state. In a supercell of 88 atoms that repeats every 10.5 Å, the calculation gave 6.30 eV for the vacancy, against Ti's fitted energy. The vacancy is set against the supercell relaxed without it, which lies 0.38 eV under the undistorted crystal. The cell's net moment changed by 2.00 μB. A lone vacancy's energy in this crystal may be very different, so nothing here counts as a value. A learned potential (PET-OMat) gave DFT its first guess. Five further starting structures for DFT had a new bond or two between the vacancy's anions, or one anion moved into the empty site. One of the second kind gave the lowest form. Its lead over the other forms may include the crystal's own gain."]}, "run_times": {"this_property": ["The learned potential PET-OMat, relaxations of a supercell with a vacancy (87 atoms, 1 defect position): 99 s on 16 vCPUs (AMD EPYC).", "r²SCAN+U relaxation in a fixed cell, 23 runs (9 k-points, spin-polarised): from 6.1 min (87 atoms, 7 steps) to 43 min (87 atoms, 60 steps) on 16 vCPUs, summing to 8.6 h.", "r²SCAN+U single point (22 atoms, 36 k-points, spin-polarised): 32 s on 4 vCPUs (Intel Xeon).", "r²SCAN+U single point, 3 runs (spin-polarised): from 29 s (22 atoms, 64 k-points) to 4.5 min (88 atoms, 16 k-points) on 16 vCPUs (Intel Xeon), summing to 9.0 min.", "r²SCAN+U relaxation in a fixed cell, unconverged, 2 runs (87 atoms, 9 k-points, spin-polarised, 60 steps): 36 to 44 min each on 16 vCPUs (Intel Xeon).", "Together these used 162 vCPU-hours.", "Its runs, timed or not, include those on the perfect crystal, but not any shared ones behind its element's energy."]}}